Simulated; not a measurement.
{"step": "cyclo[CH2CHCHCHCHCHCHCH]* → cyclo[CHCHCHCHCHCHCHCH]* + H*", "face": "Cu(111)", "about": "Part of a network of reactions for the thermal atomic layer deposition of Cu on itself. The slab was cut from the crystal at rev-vdW-DF2's lattice (a = 3.608 Å), and is 6.2 Å thick, with its lowest 50% of atoms held. In rev-vdW-DF2's tests of this slab with Cl, CO and an adatom, a finer k-mesh than the energies' moved an energy of adsorption by up to 0.02 eV (1.4%), a wider cell (where the site was the same) by 0.03 eV (2.2%), and more held layers by 0.04 eV (3.0%), where the percentages are of those energies' mean size.", "method": "Plane-wave PAW DFT in our DFT code. rev-vdW-DF2 made the structures and vibrations, from starts that learned potentials proposed, and r²SCAN+rVV10, optB88-vdW and RPBE are single points on those structures. optB88-vdW is close kin to rev-vdW-DF2, so their agreement shows little, and RPBE has no dispersion, so it binds large fragments too weakly. A star marks what is adsorbed. Each fragment is alone in its cell on a clean face, where a film that grows is crowded and rough. Energies are electronic, with no zero-point energy unless they say so. The slab is Cu64, with its lowest 32 atoms held, in a cell of 0.90 nm² by 22.5 Å, with a dipole correction. Its k-mesh is 2×2 shifted for structures and 4×4 shifted for energies, which are extrapolated from a Gaussian smearing of 0.2 eV. Each energy had a search for lower electronic states. rev-vdW-DF2's also tested for a magnet, and the other methods have spin only where it found one. Wavenumbers are with the slab held still, so by the reduced mass the stretch of a bond to one of its atoms is too low, by up to about half where that atom is much the lighter. Reactants and products are each at their lowest found, and apart, from runs that aren't among those timed here. Atoms count as bonded within 1.22 times the sum of their covalent radii plus 0.1 Å, and hollows of different stacking aren't told apart.", "search": "The learned potential PET-MAD began 18 scans and 40 guesses with the bonds half made, and refined the lowest, which it also tried at 24 other places. Another learned potential climbed from 32 copies of the lowest tops. DFT tried 3 of the lowest paths, and a lower one may exist. Moves between sites and conformers are taken to be faster than the step. One calculator jumped between all these structures, which is the likely cause of any warning on its trajectory's energy.", "known_errors": ["Against 15 barriers of small molecules on Ru, Rh, Ir and NiAl, derived from measurements (three are those of functionals that match molecular beams, one of them RPBE), the mean absolute error was 0.41 eV (46% of the mean size) in rev-vdW-DF2, 0.50 (55%) in r²SCAN+rVV10, 0.35 (39%) in optB88-vdW and 0.16 (18%) in RPBE. On average rev-vdW-DF2 put the 7 from the gas 0.56 eV (77%) too low, the 5 splittings on the surface 0.29 eV (31%) too low and the 3 recombinations 0.28 eV (22%) too high. In rev-vdW-DF2, 29 differences between them of over 0.2 eV (0.87 on average) were 58% off, and 86% had the right sign. So rev-vdW-DF2 missed our pass mark (0.2 eV and 25%, with differences under 50% off and 85% right in sign). RPBE met it. Trends between faces are barely tested. No measured case had a halogen, a precursor or a large ligand, or was on Mo or a silicide.", "A random 162 steps were searched again on PET-MAD alone, about three times as hard and from another seed. In rev-vdW-DF2 its top was over 0.1 eV lower (about 14% of a typical barrier) in 24, and that much higher in 11. Only 10 of the lower ones were converged saddles that lead to the products, and those were at most 0.5 eV lower.", "As a test of the program alone, VASP made r²SCAN+rVV10 single points on the same structures for 1099 steps of smaller fragments without spin. Its barriers differed from our DFT code's by a mean 0.004 eV (0.6% of their mean size), and by at most 0.03."], "outcome": "The top is a saddle that was converged on DFT's forces, with a negative curvature along its mode. DFT relaxations from its two sides gave the structures before and after it. Those could stop at 0.05 eV/Å, so either may be a shelf and no true minimum.", "top_above_the_reactants_eV": {"rev-vdW-DF2": 0.86, "r²SCAN+rVV10": 0.96, "optB88-vdW": 0.83, "RPBE": 0.71, "range": "0.25 eV, 30% of their mean size (0.13 eV without RPBE)"}, "reaction_energy_eV": {"rev-vdW-DF2": -0.12, "r²SCAN+rVV10": -0.29, "optB88-vdW": -0.07, "RPBE": -0.03, "range": "0.26 eV, 204% of their mean size (0.22 eV without RPBE)", "signs": "too near zero to tell"}, "rates": {"about": "By transition-state theory, at kT/h over the highest in free energy of the top and the two sides, with no tunnelling, diffusion or count of equivalent paths. Where two fragments meet, a constant is per site, and is to be multiplied by both coverages. The adsorbate's atoms vibrate harmonically on a rigid slab, with imaginary modes and those under 50 cm⁻¹ raised to that, which understates the entropy of what is loosely bound.", "°C": [200, 300, 400], "forward": {"rev-vdW-DF2_zero_point_change_to_the_top_eV": -0.19, "rev-vdW-DF2_prefactor_over_the_top_at_300_°C_per_s": "2.6e+13", "log10_rate_constant_per_s": {"rev-vdW-DF2": [6.2, 7.5, 8.5], "r²SCAN+rVV10": [5.1, 6.6, 7.7], "optB88-vdW": [6.5, 7.8, 8.7], "RPBE": [7.7, 8.8, 9.6], "range": [2.6, 2.2, 1.9], "range_without_RPBE": [1.4, 1.2, 1.0]}}, "backward": {"rev-vdW-DF2_zero_point_change_to_the_top_eV": -0.06, "rev-vdW-DF2_prefactor_over_the_top_at_300_°C_per_s": "2.9e+13", "log10_rate_constant_per_s": {"rev-vdW-DF2": [3.5, 5.3, 6.6], "r²SCAN+rVV10": [0.7, 3.0, 4.6], "optB88-vdW": [4.4, 6.1, 7.2], "RPBE": [6.1, 7.5, 8.4], "range": [5.4, 4.5, 3.8], "range_without_RPBE": [3.7, 3.1, 2.6]}}}, "in_rev-vdW-DF2": {"apart": {"cyclo[CH2CHCHCHCHCHCHCH]*": "C to 1 Cu (×5)", "cyclo[CHCHCHCHCHCHCHCH]*": "C to 1 Cu (×7)", "H*": "H to 3 Cu"}, "along_the_path": {"before": {"eV_against_the_top_on_the_structures_mesh": -0.84, "parting_C9–H10_Å": 1.1, "bonded": "C to 1 Cu (×4)"}, "top": {"eV_against_the_top_on_the_structures_mesh": 0.0, "parting_C9–H10_Å": 1.56, "bonded": "C to 1 Cu (×2)"}, "after": {"eV_against_the_top_on_the_structures_mesh": -0.9, "parting_C9–H10_Å": 3.85, "bonded": "C to 1 Cu (×8); H to 3 Cu"}}, "at_the_top": {"bonds_to_the_slab_Å": {"C3–Cu(s)": [2.19], "C16–Cu(s)": [2.2]}, "own_bonds_Å": {"C1–C3": 1.42, "C3–C5": 1.44, "C5–C7": 1.38, "C7–C9": 1.44, "C9–C12": 1.44, "C12–C14": 1.39, "C1–C16": 1.43, "C14–C16": 1.43}, "bader_charge_e": -0.47, "bader_charges_e": {"C1": -0.08, "C3": -0.11, "C5": -0.07, "C7": -0.04, "C9": -0.06, "C12": -0.04, "C14": -0.05, "C16": -0.11}, "work_function_eV": {"clean": 5.02, "with_it": 4.37}, "d_band_centre_of_the_bonded_atoms_when_clean_eV": -2.44, "largest_move_of_a_slab_atom_Å": 0.13, "wavenumbers_cm-1": "1007i 41 52 53 128 137 199 241 249 310 311 446 472 545 636 696 709 729 735 747 767 790 806 856 878 888 904 914 948 1043 1142 1155 1290 1300 1308 1376 1386 1420 1426 1444 1458 1508 1529 2972 3008 3014 3021 3025 3032 3041 3048", "structure_Å": "C1 0.00 0.00 2.24; H2 0.05 -1.10 2.28; C3 1.29 0.59 2.29; H4 2.08 -0.16 2.41; C5 1.79 1.92 2.50; H6 2.88 1.93 2.62; C7 1.21 3.16 2.70; H8 1.94 3.96 2.88; C9 -0.14 3.67 2.67; H10 -0.21 4.14 1.19; H11 -0.18 4.70 3.04; C12 -1.43 3.04 2.76; H13 -2.22 3.77 2.97; C14 -1.92 1.76 2.58; H15 -3.01 1.69 2.72; C16 -1.35 0.47 2.31; H17 -2.06 -0.34 2.47; Cu(s) 1.07 0.45 0.11; Cu(s) -1.52 0.47 0.12"}}, "run_times": ["a search for a fragment's poses with the learned potential PET-MAD (81 atoms): 841 s on 16 vCPUs (AMD EPYC).", "a search for a step's saddles with the learned potential PET-MAD (81 atoms): 1,300 s on 16 vCPUs (AMD EPYC).", "rev-vdW-DF2 search for a saddle and its ends in our DFT code, with the learned potential PET-MAD choosing the steps, 2 runs (81 atoms): 1,217 to 1,791 s each on 16 vCPUs (AMD EPYC, Intel Xeon).", "rev-vdW-DF2 relaxation of a slab in our DFT code (64 atoms): 33 s on 16 vCPUs (AMD EPYC).", "rev-vdW-DF2 single point on a slab in our DFT code, with a search for lower electronic states, 3 runs (64 to 81 atoms): 61 to 446 s each on 16 vCPUs (AMD EPYC, Intel Xeon).", "r²SCAN+rVV10 single point on a slab in our DFT code, with a search for lower electronic states, 2 runs (64 to 81 atoms): 156 to 237 s each on 16 vCPUs (AMD EPYC).", "optB88-vdW single point on a slab in our DFT code, with a search for lower electronic states, 2 runs (64 to 81 atoms): 51 to 78 s each on 16 vCPUs (AMD EPYC).", "RPBE single point on a slab in our DFT code, with a search for lower electronic states, 2 runs (64 to 81 atoms): 42 to 43 s each on 16 vCPUs (AMD EPYC).", "searches for saddles and their ends with a learned potential, and not DFT (81 atoms): 28 s on one shared H100.", "rev-vdW-DF2 force constants of an adsorbate by finite differences in our DFT code, 3 runs (81 atoms): 449 to 901 s each on 16 vCPUs (AMD EPYC, Intel Xeon)."]}